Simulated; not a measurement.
{"material": "Zr₃Ir on GaN(000-1)", "family": "contacts to nitride semiconductors", "design": {"semiconductor": "GaN", "face": "(000-1)", "contact": "Zr3Ir"}, "name": "Zr₃Ir on GaN(000-1)", "semiconductor": "GaN", "semiconductor_face": "(000-1)", "contact": "Zr3Ir", "contact_structure": "relaxed from COD 2020030", "contact_space_group": "I-42m", "spin": "none, so any magnetic order is left out", "terminating_element": null, "segregated_element": null, "method": "Periodic cells of alternating semiconductor and contact, each with two interfaces and its own orientation of the contact, which takes the strain. The learned potential PET-MAD chose each cell's endings and arrangement. Our DFT code then relaxed all but the semiconductor's middle in r²SCAN (PAW, 480 eV). A barrier joins r²SCAN's Fermi level to the bulk's HSE06 band edges through the electrostatic potential in that middle, with spin–orbit coupling in the valence edge. It is the named face's, and the interface energy is the mean of that face's and the opposite one's. The interface energy is against the bulk semiconductor and the strained contact, whose strain energy is the learned potential's, at the chemical potentials given, which are in the middle of any range that is left free, and against the pure element for any added atoms. That with no reservoir has each cell at the potentials that favour it least, of those that the two crystals allow. A relaxation has settled once its forces are under 0.12 eV/Å and the next step promises under 0.03 eV, or once they are under 0.35 eV/Å and two steps have gained under 0.03 eV.", "check_against_measurements": {"summary": "This method failed its comparison with measurements on such contacts. Against published electron barriers of 13 contacts on GaN and AlN, it was 1.16 eV off (root mean square), though studies of n-type and p-type layers differ by more than that among themselves. Within one study, the difference between two contacts was 1.00 eV off, which is worse than the 0.42 eV of predicting none. AlGaN₂, BN, most compounds and interface energies are unchecked. That comparison came before the search was made to favour stoichiometric faces, and a rerun of most of its cases was still worse than predicting none. The calculated gaps of GaN and AlN are 3.15 and 5.61 eV, against a measured 3.43 (Liu et al., MRS Proceedings) and 6.02 (Physical Review B 82, 075208, 2010). So these values are this method's, and aren't known to be a real contact's.", "properties": {}}, "notes": ["on this polar face the barrier is rough, as the potential's slope in the semiconductor's middle is followed in a straight line to the face", "every interface is clean and at 0 K; the search lets the outer 3 to 4 Å of each crystal mix, which for a reactive metal can take up most or all of the contact, as that may be only 11 Å thick", "the search is short and can miss the lowest arrangement, and the barriers have no image lowering or band bending", "the k-mesh is shifted to leave out the zone's centre, so states at a band's very edge aren't sampled; a negative barrier means that the Fermi level lies in the band, and its size is rough", "VASP supplied the band edges' small steps from the k-mesh to the true extrema, and the spin–orbit shift", "in choosing the cells, any more or less N than a stoichiometric face has was priced at whichever end of the semiconductor's range of chemical potentials favours it least", "the search could add or remove outer atoms, so the element that meets the contact needn't be the one that usually ends this face"], "caution": "Some of these results are doubtful; see the notes after them.", "electron_barrier_eV": 0.67, "hole_barrier_eV": 2.49, "hse06_band_gap_eV": 3.15, "interface_energy_J_per_m2": -1.5, "interface_energy_with_no_reservoir_J_per_m2": -0.37, "values_are": "means over the cells", "cells_without_a_result": 0, "barrier_standard_error_eV": 0.27, "barrier_standard_error_is": "from the 0.27 eV by which such a contact's cells usually scatter", "chemical_potentials_against_the_elements_eV": {"Ga": -0.65, "N": -0.65, "Zr": -0.39, "Ir": -1.16}, "cells": [{"contact_face": "(110)", "contact_strains_percent": [4.7, -3.5], "area_angstrom2": 44.0, "formula": "Ga39Ir8N45Zr30", "electron_barrier_eV": 0.67, "hole_barrier_eV": 2.49, "interface_energy_J_per_m2": -1.5, "rough_electron_barrier_at_the_opposite_face_eV": 0.79, "k_mesh": [6, 4, 1], "largest_force_eV_per_angstrom": 0.125, "relaxation_settled": true, "thickest_mixed_layer_angstrom": 3.3, "contact_atoms": 38, "contact_atoms_over_3.6_angstrom_from_the_semiconductors": 18, "structure_from_the_learned_potential": {"lattice_angstrom": [[4.783, 2.761, 0.0], [-6.377, 5.523, 0.0], [0.918, 2.518, 39.346]], "species": ["Zr", "Zr", "Zr", "Ir", "Ir", "Zr", "Zr", "Zr", "Zr", "Zr", "N", "N", "N", "N", "N", "Zr", "Ga", "Ga", "N", "N", "N", "N", "N", "Ga", "Ga", "Ga", "Ga", "Ga", "Ga", "Ga", "Ga", "N", "N", "N", "N", "N", "Ga", "Ga", "Ga", "Ga", "Ga", "N", "N", "N", "N", "N", "Ga", "Ga", "Ga", "Ga", "Ga", "N", "N", "N", "N", "N", "Ga", "Ga", "Ga", "Ga", "Ga", "N", "N", "N", "N", "N", "Ga", "Ga", "Ga", "Ga", "Ga", "N", "N", "N", "N", "N", "Ga", "Ga", "Ga", "Ga", "Ga", "N", "N", "N", "N", "N", "Ga", "Ga", "Ga", "Ga", "Zr", "N", "N", "Zr", "N", "Zr", "Zr", "Zr", "N", "N", "Zr", "Ir", "Ir", "Zr", "Zr", "Zr", "Zr", "Zr", "Zr", "Ir", "Ir", "Zr", "Zr", "Zr", "Zr", "Zr", "Zr", "Ir", "Ir", "Zr", "Zr", "Zr"], "cartesian_positions_angstrom": [[2.543, 3.286, -14.273], [-2.554, 3.704, -14.093], [-1.232, 6.952, -14.113], [0.051, 4.644, -13.492], [-3.892, 5.984, -13.504], [0.183, 1.92, -13.157], [-3.254, 7.394, -11.207], [1.585, 4.522, -11.19], [-1.536, 4.642, -11.092], [-4.715, 4.63, -11.094], [3.402, 3.816, -12.098], [-0.014, 3.78, -9.953], [1.684, 0.852, -9.958], [-3.135, 3.629, -10.146], [-1.609, 6.51, -10.15], [-0.112, 1.77, -10.347], [-3.173, 3.668, -8.14], [-1.595, 6.457, -8.141], [-0.02, -0.007, -7.481], [-1.607, 2.741, -7.48], [-3.149, 5.499, -7.477], [0.003, 5.563, -7.476], [1.58, 2.749, -7.436], [3.12, 3.637, -8.218], [-0.01, 3.721, -7.989], [-4.75, 6.409, -7.992], [-3.171, 5.513, -5.5], [-1.6, 2.748, -5.506], [0.001, 5.541, -5.5], [-0.013, 0.0, -5.506], [1.598, 2.762, -5.476], [-4.78, 6.432, -4.892], [-3.184, 3.678, -4.879], [-1.594, 6.447, -4.879], [3.188, 3.68, -4.873], [-0.007, 3.688, -4.892], [-4.783, 6.443, -2.917], [-3.188, 3.682, -2.917], [-1.594, 6.443, -2.917], [3.188, 3.682, -2.917], [0.0, 3.682, -2.917], [-3.188, 5.522, -2.277], [-1.594, 2.761, -2.277], [0.0, 5.522, -2.277], [0.0, 0.0, -2.277], [1.594, 2.761, -2.277], [-3.188, 5.522, -0.32], [-1.594, 2.761, -0.32], [0.0, 5.522, -0.32], [0.0, 0.0, -0.32], [1.594, 2.761, -0.32], [-4.783, 6.443, 0.32], [-3.188, 3.682, 0.32], [-1.594, 6.443, 0.32], [3.188, 3.682, 0.32], [0.0, 3.682, 0.32], [-4.783, 6.443, 2.277], [-3.188, 3.682, 2.277], [-1.594, 6.443, 2.277], [3.188, 3.682, 2.277], [0.0, 3.682, 2.277], [-3.188, 5.522, 2.917], [-1.594, 2.761, 2.917], [0.0, 5.522, 2.917], [0.0, 0.0, 2.917], [1.594, 2.761, 2.917], [-3.194, 5.53, 4.862], [-1.588, 2.769, 4.859], [-0.003, 5.523, 4.856], [0.007, -0.0, 4.86], [1.594, 2.761, 4.86], [-4.787, 6.445, 5.537], [-3.194, 3.686, 5.497], [-1.597, 6.442, 5.522], [3.194, 3.682, 5.492], [0.008, 3.689, 5.516], [3.195, 3.687, 7.418], [-3.204, 3.673, 7.423], [-1.586, 6.425, 7.456], [0.018, 3.695, 7.46], [1.588, 0.943, 7.487], [-1.584, 2.775, 8.034], [-3.197, 5.533, 8.108], [1.619, 2.777, 8.109], [-1.601, 8.263, 8.114], [-0.001, 5.536, 8.167], [-1.795, 2.759, 9.99], [-3.316, 5.141, 9.983], [4.508, 2.715, 10.024], [1.743, 3.106, 10.072], [-0.024, 5.364, 10.378], [-4.947, 5.635, 11.061], [-1.892, 6.068, 11.24], [-0.366, 1.665, 12.242], [0.796, 5.772, 12.262], [-3.615, 7.106, 12.239], [-2.248, 4.196, 12.504], [-0.608, 7.234, 12.837], [2.722, 3.522, 12.974], [-0.719, 3.268, 13.552], [1.023, 4.352, 13.773], [3.587, 2.847, 14.844], [-3.697, 4.188, 15.241], [1.378, 1.083, 15.331], [-1.603, 6.039, 15.522], [-1.295, 2.818, 15.547], [0.964, 4.351, 17.141], [-3.962, 4.798, 17.744], [3.679, 2.658, 17.568], [1.03, 1.713, 18.076], [-1.318, 5.766, 18.208], [-1.383, 2.984, 18.822], [0.425, 5.746, 20.361], [-5.985, 5.761, 20.352], [1.882, 3.178, 20.301], [-2.9, 5.946, 20.418], [-1.409, 2.979, 21.802], [-1.364, 5.794, 22.616], [1.046, 1.619, 22.575], [3.638, 2.686, 23.088], [-3.935, 4.733, 23.109], [0.967, 4.342, 23.275]]}, "structure_relaxed_in_r2scan": {"lattice_angstrom": [[4.783, 2.761, 0.0], [-6.377, 5.523, 0.0], [0.707, 2.326, 39.307]], "species": ["Zr", "Zr", "Zr", "Ir", "Ir", "Zr", "Zr", "Zr", "Zr", "Zr", "N", "N", "N", "N", "N", "Zr", "Ga", "Ga", "N", "N", "N", "N", "N", "Ga", "Ga", "Ga", "Ga", "Ga", "Ga", "Ga", "Ga", "N", "N", "N", "N", "N", "Ga", "Ga", "Ga", "Ga", "Ga", "N", "N", "N", "N", "N", "Ga", "Ga", "Ga", "Ga", "Ga", "N", "N", "N", "N", "N", "Ga", "Ga", "Ga", "Ga", "Ga", "N", "N", "N", "N", "N", "Ga", "Ga", "Ga", "Ga", "Ga", "N", "N", "N", "N", "N", "Ga", "Ga", "Ga", "Ga", "Ga", "N", "N", "N", "N", "N", "Ga", "Ga", "Ga", "Ga", "Zr", "N", "N", "Zr", "N", "Zr", "Zr", "Zr", "N", "N", "Zr", "Ir", "Ir", "Zr", "Zr", "Zr", "Zr", "Zr", "Zr", "Ir", "Ir", "Zr", "Zr", "Zr", "Zr", "Zr", "Zr", "Ir", "Ir", "Zr", "Zr", "Zr"], "cartesian_positions_angstrom": [[2.595, 3.31, -14.317], [-2.477, 3.675, -14.04], [-1.213, 7.019, -14.027], [0.109, 4.731, -13.508], [-3.783, 5.967, -13.484], [0.31, 1.988, -13.229], [-3.31, 7.398, -11.247], [1.555, 4.477, -11.256], [-1.582, 4.681, -11.092], [-4.718, 4.586, -11.072], [3.471, 3.87, -12.225], [-0.018, 3.782, -9.98], [1.669, 0.862, -9.976], [-3.103, 3.6, -10.129], [-1.628, 6.55, -10.116], [-0.13, 1.776, -10.396], [-3.162, 3.667, -8.143], [-1.594, 6.47, -8.136], [-0.014, -0.004, -7.457], [-1.603, 2.75, -7.461], [-3.152, 5.505, -7.471], [0.006, 5.563, -7.471], [1.578, 2.752, -7.439], [3.128, 3.644, -8.236], [-0.009, 3.718, -8.022], [-4.758, 6.417, -8.019], [-3.175, 5.513, -5.508], [-1.6, 2.751, -5.513], [0.0, 5.538, -5.508], [-0.012, -0.0, -5.51], [1.597, 2.763, -5.493], [-4.779, 6.435, -4.877], [-3.187, 3.679, -4.867], [-1.595, 6.444, -4.867], [3.188, 3.681, -4.862], [-0.005, 3.688, -4.877], [-4.783, 6.443, -2.917], [-3.188, 3.682, -2.917], [-1.594, 6.443, -2.917], [3.188, 3.682, -2.917], [0.0, 3.682, -2.917], [-3.188, 5.522, -2.277], [-1.594, 2.761, -2.277], [0.0, 5.522, -2.277], [0.0, 0.0, -2.277], [1.594, 2.761, -2.277], [-3.188, 5.522, -0.32], [-1.594, 2.761, -0.32], [0.0, 5.522, -0.32], [0.0, 0.0, -0.32], [1.594, 2.761, -0.32], [-4.783, 6.443, 0.32], [-3.188, 3.682, 0.32], [-1.594, 6.443, 0.32], [3.188, 3.682, 0.32], [0.0, 3.682, 0.32], [-4.783, 6.443, 2.277], [-3.188, 3.682, 2.277], [-1.594, 6.443, 2.277], [3.188, 3.682, 2.277], [0.0, 3.682, 2.277], [-3.188, 5.522, 2.917], [-1.594, 2.761, 2.917], [0.0, 5.522, 2.917], [0.0, 0.0, 2.917], [1.594, 2.761, 2.917], [-3.196, 5.525, 4.874], [-1.589, 2.762, 4.867], [-0.007, 5.518, 4.863], [0.003, -0.001, 4.87], [1.587, 2.758, 4.874], [-4.788, 6.439, 5.531], [-3.195, 3.676, 5.489], [-1.597, 6.443, 5.516], [3.19, 3.679, 5.492], [-0.002, 3.689, 5.513], [3.173, 3.676, 7.434], [-3.2, 3.648, 7.428], [-1.579, 6.443, 7.469], [0.0, 3.696, 7.481], [1.587, 0.942, 7.503], [-1.593, 2.755, 8.056], [-3.18, 5.512, 8.075], [1.59, 2.775, 8.105], [-1.612, 8.28, 8.115], [-0.003, 5.538, 8.162], [-1.703, 2.675, 10.034], [-3.15, 5.085, 9.935], [4.573, 2.945, 10.041], [1.578, 3.074, 10.106], [-0.016, 5.608, 10.415], [-4.858, 5.214, 10.922], [-1.969, 5.906, 11.312], [-0.635, 1.473, 12.399], [0.735, 5.64, 12.365], [-3.751, 6.88, 12.159], [-2.313, 4.079, 12.525], [-0.714, 7.138, 12.912], [2.478, 3.211, 13.066], [-0.881, 3.108, 13.696], [0.87, 4.219, 13.857], [3.383, 2.669, 14.93], [-3.891, 3.999, 15.367], [1.175, 0.91, 15.394], [-1.817, 5.865, 15.518], [-1.394, 2.646, 15.722], [0.844, 4.19, 17.142], [-4.219, 4.616, 17.825], [3.483, 2.468, 17.627], [0.832, 1.52, 18.116], [-1.515, 5.54, 18.204], [-1.601, 2.79, 18.847], [0.176, 5.562, 20.359], [-6.212, 5.563, 20.426], [1.664, 2.962, 20.332], [-3.12, 5.764, 20.417], [-1.546, 2.844, 21.784], [-1.539, 5.636, 22.603], [0.848, 1.468, 22.599], [3.444, 2.542, 23.115], [-4.102, 4.584, 23.1], [0.837, 4.23, 23.199]]}}], "notes_on_the_results": {"notes": ["in cell 1 one or more of the contact's atoms have at least four N neighbours, as in their nitride, which the mixed layer's thickness can miss; the barrier is that of this reacted interface", "in cell 1 the two interfaces together hold much more N than the semiconductor's formula gives, as the search could add and remove atoms; a real contact with less N to draw on could have another barrier", "in its cell the two crystals have mixed, so the interface isn't abrupt: the barrier there is that of the mixed layer found, and not of the contact's own crystal and face, and the interface energy includes the heat of that reaction, as far as this thin cell and short search let it go", "the search could add or remove atoms at the chemical potentials given, as if from a reservoir, and the interface energy includes what that gained; had the two crystals been their only source, with pure elements left over, the same cells would give −0.37 J/m², or less if those elements reacted in turn"]}, "run_times": ["structure search with the learned potential PET-MAD, 2 runs (122 to 178 atoms): 498 to 938 s each on 16 vCPUs (AMD EPYC).", "r²SCAN relaxation in our DFT code (122 atoms): 605 s on 16 vCPUs (Intel Xeon).", "r²SCAN single point in our DFT code (122 atoms): 1,061 s on 16 vCPUs (Intel Xeon)."]}